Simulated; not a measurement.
{"material": "Mo₀.₇₅W₀.₂₅S₂ on MoSi₂N₄", "family": "stacked monolayers of unlike semiconductors", "design": {"first": "MoSi2N4", "second": "Mo0.75W0.25S2"}, "what": "The band offsets of one monolayer on another. The barrier for an electron is the second sheet's conduction edge less the first's, and for a hole the first's valence edge less the second's. Where a sheet's two faces are of different elements, the one named last faces the other sheet. A polar sheet's free structure may be given either way up. No sheet's stability was tested. Structures are Cartesian, in Å.", "method": "Each free sheet is relaxed in r²SCAN+rVV10 within its structure type, after a rough relaxation in PBEsol. Its band edges against the vacuum are HSE06's, with r²SCAN's shift by spin–orbit coupling. A slightly strained common cell, relaxed in r²SCAN+rVV10, adds the dipole that joining makes. It stands for a twisted or incommensurate stack, on which the spacing and binding depend. The sheets' mixing of states and screening of each other are left out, as are excitons, and an alloy is one ordered cell. All is in VASP, without spin polarisation.", "check_against_measurements": {"summary": "No barrier for electrons was scored against a measurement in this family. Five between dichalcogenides of Mo, W or Pt were missed by 0.07 eV on average (Baranowski 2017, Li 2021, Catanzaro 2023, Zhao 2024, Zhang 2025). The one that was found for another sheet, from MoS₂ into BN, is converted from two measurements for holes that disagree (Xing 2020, Huberich 2026), and the calculation is 1.3 eV under their mean. The barrier for holes failed its check, mostly through doubtful measurements that it missed by up to 2.8 eV, as from WSe₂ into SnS₂ (Zribi 2019). It was 0.4 to 0.5 eV too small into BN from three dichalcogenides (Ulstrup 2019, Sushko 2020, Magorrian 2022), and 0.4 too large from MoSe₂ into PbI₂ (Xiao 2020). From WS₂ into GaS it is 0.97 eV, against 0.58 for stoichiometric GaS and 0.92 for a sulphur-poor film (Lu 2021). The least change below is a guess from those misses. No binding energy was checked.", "properties": {"barrier for electrons": {"bar": "unchecked", "least_change_taken_as_resolved": "0.6 eV"}}, "failed": {"barrier for holes": "an error in a change of 1.12 eV, against a bar of 0.35 and 1.07 for predicting no change, mostly through three doubtful measurements among nine"}}, "caution": "Some of these results are doubtful; see the notes after them.", "first": {"name": "MoSi2N4", "formula": "MoSi2N4", "structure_type": "seven planes, like MoSi₂N₄", "edges_against_the_facing_vacuum_eV": {"r2SCAN": {"valence": -5.444, "conduction": -3.516}, "HSE06": {"valence": -5.892, "conduction": -3.493}, "HSE06_with_spin_orbit_shift": {"valence": -5.893, "conduction": -3.497}}, "edges_in_this_cell's_zone": ["Γ", "K"], "gap_eV": 2.396, "least_direct_gap_eV": 2.538, "vacuum_rise_from_far_to_facing_side_eV": -0.0, "before_relaxing": {"symbols": ["N", "Si", "N", "Mo", "N", "Si", "N"], "cell": [[2.9484, 0.0, 0.0], [-1.4742, 2.553389, 0.0], [0.0, 0.0, 21.283563]], "positions": [[1.4742, 0.85113, 7.0], [0.0, 1.70226, 7.643982], [0.0, 1.70226, 9.463982], [0.0, 0.0, 10.641782], [0.0, 1.70226, 11.819581], [0.0, 1.70226, 13.639581], [1.4742, 0.85113, 14.283563]]}, "relaxed": {"symbols": ["N", "Si", "N", "Mo", "N", "Si", "N"], "cell": [[2.891217, 0.0, 0.0], [-1.445609, 2.503867, 0.0], [0.0, 0.0, 20.957404]], "positions": [[1.445609, 0.834622, 7.0], [0.0, 1.669245, 7.495911], [0.0, 1.669245, 9.231317], [0.0, -0.0, 10.478702], [0.0, 1.669245, 11.726088], [0.0, 1.669245, 13.461494], [1.445609, 0.834622, 13.957404]]}}, "second": {"name": "Mo0.75W0.25S2", "formula": "Mo3WS8", "structure_type": "trigonal prisms, with the metals ordered in a 2×2 cell", "edges_against_the_facing_vacuum_eV": {"r2SCAN": {"valence": -6.063, "conduction": -4.268}, "HSE06": {"valence": -6.303, "conduction": -4.122}, "HSE06_with_spin_orbit_shift": {"valence": -6.196, "conduction": -4.132}}, "edges_in_this_cell's_zone": ["K", "K"], "gap_eV": 2.064, "least_direct_gap_eV": 2.064, "vacuum_rise_from_far_to_facing_side_eV": 0.0, "before_relaxing": {"symbols": ["S", "Mo", "S", "S", "Mo", "S", "S", "Mo", "S", "S", "W", "S"], "cell": [[6.3142, 0.0, 0.0], [-3.1571, 5.468258, 0.0], [0.0, 0.0, 17.153204]], "positions": [[-0.0, 1.822753, 7.0], [0.0, 0.0, 8.576602], [-0.0, 1.822753, 10.153204], [-1.57855, 4.556881, 7.0], [-1.57855, 2.734129, 8.576602], [-1.57855, 4.556881, 10.153204], [3.1571, 1.822753, 7.0], [3.1571, 0.0, 8.576602], [3.1571, 1.822753, 10.153204], [1.57855, 4.556881, 7.0], [1.57855, 2.734129, 8.576602], [1.57855, 4.556881, 10.153204]]}, "relaxed": {"symbols": ["S", "Mo", "S", "S", "Mo", "S", "S", "Mo", "S", "S", "W", "S"], "cell": [[6.349669, 0.0, 0.0], [-3.174834, 5.498974, 0.0], [0.0, 0.0, 17.115936]], "positions": [[0.002438, 1.834399, 7.001207], [-3.170105, 5.496244, 8.557968], [0.002438, 1.834399, 10.114729], [-1.587417, 4.582479, 7.0], [-1.587417, 2.754948, 8.557968], [-1.587417, 4.582479, 10.115936], [3.172396, 1.834399, 7.001207], [-0.00473, 5.496244, 8.557968], [3.172396, 1.834399, 10.114729], [1.587417, 4.579663, 7.001207], [1.587417, 2.749487, 8.557968], [1.587417, 4.579663, 10.114729]]}}, "alignment": "type II, with electrons in Mo₀.₇₅W₀.₂₅S₂ and holes in MoSi₂N₄, 1.89 eV apart", "barriers_from_first_into_second_eV": {"electron": -0.511, "hole": 0.179}, "stack": {"principal_strains": [[0.0279, 0.0279], [-0.0257, -0.0257]], "spacing_A": 3.333, "rigid_binding_meV_per_A2": 20.17, "rise_of_second_sheet_by_the_dipole_eV": 0.124, "before_relaxing": {"symbols": ["N", "Si", "N", "Mo", "N", "Si", "N", "N", "Si", "N", "Mo", "N", "Si", "N", "N", "Si", "N", "Mo", "N", "Si", "N", "N", "Si", "N", "Mo", "N", "Si", "N", "N", "Si", "N", "Mo", "N", "Si", "N", "N", "Si", "N", "Mo", "N", "Si", "N", "N", "Si", "N", "Mo", "N", "Si", "N", "N", "Si", "N", "Mo", "N", "Si", "N", "N", "Si", "N", "Mo", "N", "Si", "N", "N", "Si", "N", "Mo", "N", "Si", "N", "N", "Si", "N", "Mo", "N", "Si", "N", "N", "Si", "N", "Mo", "N", "Si", "N", "N", "Si", "N", "Mo", "N", "Si", "N", "S", "Mo", "S", "S", "Mo", "S", "S", "Mo", "S", "S", "W", "S", "S", "Mo", "S", "S", "Mo", "S", "S", "Mo", "S", "S", "W", "S", "S", "Mo", "S", "S", "Mo", "S", "S", "Mo", "S", "S", "W", "S"], "cell": [[10.715028, 0.0, 0.0], [-5.357514, 9.279485, 0.0], [0.0, 0.0, 27.26834]], "positions": [[-2.884816, 6.90013, 7.0], [-1.236349, 7.376001, 7.495911], [-1.236349, 7.376001, 9.231317], [-2.472698, 8.565679, 10.478702], [-1.236349, 7.376001, 11.726088], [-1.236349, 7.376001, 13.461494], [-2.884816, 6.90013, 13.957404], [-0.0, 6.186323, 7.0], [1.648466, 6.662194, 7.495911], [1.648466, 6.662194, 9.231317], [0.412117, 7.851872, 10.478702], [1.648466, 6.662194, 11.726088], [1.648466, 6.662194, 13.461494], [-0.0, 6.186323, 13.957404], [2.884815, 5.472517, 7.0], [4.533281, 5.948387, 7.495911], [4.533281, 5.948387, 9.231317], [3.296932, 7.138065, 10.478702], [4.533281, 5.948387, 11.726088], [4.533281, 5.948387, 13.461494], [2.884815, 5.472517, 13.957404], [5.76963, 4.75871, 7.0], [7.418097, 5.234581, 7.495911], [7.418097, 5.234581, 9.231317], [6.181747, 6.424259, 10.478702], [7.418097, 5.234581, 11.726088], [7.418097, 5.234581, 13.461494], [5.76963, 4.75871, 13.957404], [-2.060583, 4.044904, 7.0], [-0.412116, 4.520774, 7.495911], [-0.412116, 4.520774, 9.231317], [-1.648466, 5.710452, 10.478702], [-0.412116, 4.520774, 11.726088], [-0.412116, 4.520774, 13.461494], [-2.060583, 4.044904, 13.957404], [0.824232, 3.331097, 7.0], [2.472699, 3.806968, 7.495911], [2.472699, 3.806968, 9.231317], [1.23635, 4.996646, 10.478702], [2.472699, 3.806968, 11.726088], [2.472699, 3.806968, 13.461494], [0.824232, 3.331097, 13.957404], [3.709048, 2.61729, 7.0], [5.357514, 3.093161, 7.495911], [5.357514, 3.093161, 9.231317], [4.121165, 4.282839, 10.478702], [5.357514, 3.093161, 11.726088], [5.357514, 3.093161, 13.461494], [3.709048, 2.61729, 13.957404], [6.593863, 1.903484, 7.0], [8.24233, 2.379355, 7.495911], [8.24233, 2.379355, 9.231317], [7.00598, 3.569033, 10.478702], [8.24233, 2.379355, 11.726088], [8.24233, 2.379355, 13.461494], [6.593863, 1.903484, 13.957404], [9.478678, 1.189677, 7.0], [0.412117, 1.665548, 7.495911], [0.412117, 1.665548, 9.231317], [-0.824233, 2.855226, 10.478702], [0.412117, 1.665548, 11.726088], [0.412117, 1.665548, 13.461494], [9.478678, 1.189677, 13.957404], [1.648465, 0.475871, 7.0], [3.296932, 0.951742, 7.495911], [3.296932, 0.951742, 9.231317], [2.060582, 2.14142, 10.478702], [3.296932, 0.951742, 11.726088], [3.296932, 0.951742, 13.461494], [1.648465, 0.475871, 13.957404], [-0.824233, 9.041549, 7.0], [6.181747, 0.237935, 7.495911], [6.181747, 0.237935, 9.231317], [4.945398, 1.427613, 10.478702], [6.181747, 0.237935, 11.726088], [6.181747, 0.237935, 13.461494], [-0.824233, 9.041549, 13.957404], [2.060582, 8.327743, 7.0], [3.709049, 8.803614, 7.495911], [3.709049, 8.803614, 9.231317], [7.830213, 0.713807, 10.478702], [3.709049, 8.803614, 11.726088], [3.709049, 8.803614, 13.461494], [2.060582, 8.327743, 13.957404], [4.945397, 7.613936, 7.0], [-4.121164, 8.089807, 7.495911], [-4.121164, 8.089807, 9.231317], [0.0, 0.0, 10.478702], [-4.121164, 8.089807, 11.726088], [-4.121164, 8.089807, 13.461494], [4.945397, 7.613936, 13.957404], [4.771853, 1.716581, 20.267133], [0.30734, 6.360931, 18.710372], [4.771853, 1.716581, 17.153611], [-0.582919, 7.902904, 20.26834], [0.30734, 9.444877, 18.710372], [-0.582919, 7.902904, 17.152404], [2.09721, 3.260786, 20.267133], [-2.363436, 7.902903, 18.710372], [2.09721, 3.260786, 17.153611], [2.09721, 0.172375, 20.267133], [2.988758, 1.716581, 18.710372], [2.09721, 0.172375, 17.153611], [-0.585661, 4.809742, 20.267133], [0.30734, 0.174607, 18.710372], [-0.585661, 4.809742, 17.153611], [-0.582919, 1.71658, 20.26834], [0.30734, 3.258554, 18.710372], [-0.582919, 1.71658, 17.152404], [-3.260304, 6.353948, 20.267133], [8.351592, 1.71658, 18.710372], [-3.260304, 6.353948, 17.153611], [7.454724, 3.265537, 20.267133], [-2.368756, 4.809742, 18.710372], [7.454724, 3.265537, 17.153611], [4.771853, 7.902904, 20.267133], [5.664854, 3.267769, 18.710372], [4.771853, 7.902904, 17.153611], [4.774595, 4.809742, 20.26834], [5.664854, 6.351716, 18.710372], [4.774595, 4.809742, 17.152404], [2.09721, 9.447109, 20.267133], [2.994078, 4.809742, 18.710372], [2.09721, 9.447109, 17.153611], [2.09721, 6.358699, 20.267133], [2.988758, 7.902904, 18.710372], [2.09721, 6.358699, 17.153611]]}, "relaxed": {"symbols": ["N", "Si", "N", "Mo", "N", "Si", "N", "N", "Si", "N", "Mo", "N", "Si", "N", "N", "Si", "N", "Mo", "N", "Si", "N", "N", "Si", "N", "Mo", "N", "Si", "N", "N", "Si", "N", "Mo", "N", "Si", "N", "N", "Si", "N", "Mo", "N", "Si", "N", "N", "Si", "N", "Mo", "N", "Si", "N", "N", "Si", "N", "Mo", "N", "Si", "N", "N", "Si", "N", "Mo", "N", "Si", "N", "N", "Si", "N", "Mo", "N", "Si", "N", "N", "Si", "N", "Mo", "N", "Si", "N", "N", "Si", "N", "Mo", "N", "Si", "N", "N", "Si", "N", "Mo", "N", "Si", "N", "S", "Mo", "S", "S", "Mo", "S", "S", "Mo", "S", "S", "W", "S", "S", "Mo", "S", "S", "Mo", "S", "S", "Mo", "S", "S", "W", "S", "S", "Mo", "S", "S", "Mo", "S", "S", "Mo", "S", "S", "W", "S"], "cell": [[10.715028, 0.0, 0.0], [-5.357514, 9.279485, 0.0], [0.0, 0.0, 27.37506]], "positions": [[-2.885217, 6.900157, 7.000086], [-1.236374, 7.376224, 7.467468], [-1.236082, 7.375445, 9.208508], [-2.472299, 8.565458, 10.4352], [-1.235192, 7.375887, 11.664276], [-1.234799, 7.378128, 13.405263], [-2.883802, 6.903668, 13.865025], [-0.000101, 6.186286, 7.000017], [1.648484, 6.662065, 7.467584], [1.647856, 6.662424, 9.208814], [0.412345, 7.85205, 10.436396], [1.648167, 6.662038, 11.665368], [1.649293, 6.660673, 13.407256], [0.000827, 6.187937, 13.874464], [2.884345, 5.472051, 7.000023], [4.532553, 5.948045, 7.467437], [4.532202, 5.947494, 9.208159], [3.29627, 7.137841, 10.435614], [4.53253, 5.946613, 11.662443], [4.534131, 5.945811, 13.402089], [2.886867, 5.469788, 13.870904], [5.769024, 4.758714, 7.000227], [7.417161, 5.234779, 7.467764], [7.41771, 5.234043, 9.208434], [6.181351, 6.423777, 10.43487], [7.418335, 5.234705, 11.663474], [7.419267, 5.235959, 13.40379], [5.772655, 4.758478, 13.869048], [-2.060837, 4.045337, 7.000018], [-0.412407, 4.520743, 7.467662], [-0.411436, 4.521173, 9.208983], [-1.64805, 5.710496, 10.436214], [-0.411408, 4.521848, 11.665886], [-0.412535, 4.521899, 13.408306], [-2.060836, 4.046153, 13.872267], [0.824254, 3.330857, 7.000224], [2.472794, 3.806128, 7.468016], [2.473065, 3.806626, 9.208817], [1.236456, 4.996713, 10.436863], [2.47251, 3.806091, 11.665192], [2.471772, 3.805426, 13.406783], [0.82185, 3.330157, 13.871619], [3.709126, 2.616882, 7.000262], [5.3574, 3.093149, 7.467557], [5.357388, 3.093025, 9.209072], [4.120793, 4.282058, 10.4362], [5.357309, 3.092883, 11.665369], [5.357871, 3.092796, 13.406504], [3.708707, 2.617324, 13.872555], [6.594078, 1.903895, 7.000307], [8.242243, 2.380082, 7.467738], [8.242087, 2.380584, 9.208655], [7.005612, 3.569381, 10.436276], [8.241608, 2.380996, 11.664314], [8.240626, 2.380258, 13.404988], [6.593605, 1.903477, 13.873533], [9.479085, 1.190434, 7.000344], [0.413153, 1.665268, 7.467633], [0.412353, 1.666155, 9.20813], [-0.82429, 2.856209, 10.436293], [0.411065, 1.666294, 11.66269], [0.409827, 1.666019, 13.402816], [9.475362, 1.187678, 13.866101], [1.648668, 0.475192, 7.000251], [3.297418, 0.951418, 7.467552], [3.297768, 0.951526, 9.208472], [2.060579, 2.141374, 10.435936], [3.297504, 0.951868, 11.663259], [3.29692, 0.953164, 13.403114], [1.645749, 0.477264, 13.862614], [-0.823812, 9.041522, 7.0], [6.182266, 0.238562, 7.46796], [6.181632, 0.238755, 9.208851], [4.945625, 1.427773, 10.436309], [6.182067, 0.238633, 11.664861], [6.182462, 0.238424, 13.405681], [-0.824373, 9.044623, 13.870607], [2.060613, 8.328009, 7.000232], [3.708645, 8.804849, 7.467529], [3.708162, 8.804163, 9.208049], [7.829915, 0.714612, 10.435987], [3.70829, 8.803692, 11.661922], [3.7079, 8.802683, 13.401433], [2.061155, 8.326045, 13.870186], [4.944367, 7.614074, 7.000216], [-4.122247, 8.089066, 7.467342], [-4.121384, 8.089287, 9.207615], [10.714564, 0.000304, 10.434514], [-4.121299, 8.089805, 11.660312], [-4.121464, 8.090234, 13.399064], [4.946337, 7.611925, 13.860564], [4.77566, 1.716535, 20.371831], [0.307321, 6.358892, 18.788344], [4.774838, 1.715161, 17.199363], [-0.581705, 7.902258, 20.37372], [5.665563, 0.16588, 18.785932], [-0.582916, 7.897576, 17.201044], [2.097523, 3.26248, 20.373368], [-2.363694, 7.90026, 18.789954], [2.098137, 3.263245, 17.201325], [2.098819, 0.169922, 20.37506], [2.990856, 1.716318, 18.787688], [2.100265, 0.166448, 17.206341], [-0.583218, 4.809177, 20.373644], [0.30984, 0.174524, 18.791009], [-0.581949, 4.808163, 17.200267], [-0.582353, 1.717807, 20.37451], [0.309925, 3.260322, 18.78872], [-0.577243, 1.719423, 17.203281], [-3.262093, 6.35424, 20.37419], [8.351627, 1.717712, 18.786758], [-3.264359, 6.352595, 17.205648], [7.452756, 3.261971, 20.371849], [-2.369423, 4.807469, 18.787628], [7.453122, 3.263286, 17.199413], [4.773337, 7.903099, 20.374984], [5.66469, 3.266671, 18.785364], [4.773627, 7.905469, 17.208522], [4.774234, 4.808367, 20.374272], [5.663567, 6.351988, 18.790245], [4.768842, 4.812086, 17.201586], [7.453271, 0.171883, 20.372917], [2.991794, 4.810793, 18.788498], [7.4554, 0.172823, 17.201316], [2.095124, 6.357526, 20.37373], [2.987064, 7.904545, 18.789158], [2.093427, 6.359116, 17.201679]]}}, "notes_on_the_results": {"warnings": ["One barrier is too near zero for this method to settle the type of alignment."]}, "run_times": ["r²SCAN+rVV10 relaxation of a free sheet in VASP, on 11×11 k-points (7 atoms): 274 s on 16 vCPUs (AMD EPYC).", "r²SCAN and HSE06 bands of a free sheet in VASP, on 18×18 k-points (7 atoms): 652 s on 16 vCPUs (AMD EPYC).", "r²SCAN bands of a free sheet with spin–orbit coupling in VASP, on 36×36 k-points (7 atoms): 865 s on 16 vCPUs (AMD EPYC).", "r²SCAN+rVV10 relaxation of a free sheet in VASP, on 5×5 k-points (12 atoms): 1,232 s on 16 vCPUs (AMD EPYC).", "r²SCAN and HSE06 bands of a free sheet in VASP, on 6×6 k-points (12 atoms): 206 s on 60 vCPUs (Intel Xeon).", "r²SCAN bands of a free sheet with spin–orbit coupling in VASP, on 6×6 k-points (12 atoms): 203 s on 60 vCPUs (Intel Xeon).", "r²SCAN+rVV10 search for the stack's spacing in VASP, on 2×2 k-points (127 atoms): 2,788 s on 60 vCPUs (Intel Xeon).", "r²SCAN+rVV10 relaxation of the stack in VASP, on 2×2 k-points, 2 runs (127 atoms): 841 to 2,104 s each on 60 vCPUs (Intel Xeon).", "r²SCAN+rVV10 energy and dipole of the stack in VASP, on 2×2 k-points (127 atoms): 854 s on 60 vCPUs (Intel Xeon).", "r²SCAN+rVV10 energy and dipole of the stack's lower sheet in VASP, on 2×2 k-points (91 atoms): 789 s on 60 vCPUs (Intel Xeon).", "r²SCAN+rVV10 energy and dipole of the stack's upper sheet in VASP, on 2×2 k-points (36 atoms): 601 s on 60 vCPUs (Intel Xeon)."]}